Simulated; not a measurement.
{"formula": "Tl3Cu2MgF9", "space_group": "Pmm2", "property": "magnetic ground state among collinear orders", "method": {"name": "r²SCAN+U (U = 3 eV on Cu)", "program": "dft", "known_error": "It can choose the wrong order, or give one to a crystal that really has none, and on three antiferromagnets of divalent Cu in our tests, r²SCAN with a U made the strongest coupling 1.3 to 1.9 times the measured one. Its competing phases and elements may have used any of our builds. Put on one zero, their energies agreed within 0.13 meV per atom in nine of ten, but about one magnetic run in fifty ended in another state."}, "notes": ["The moments are spins alone, and a site's is that within a sphere whose radius is about 0.4 of its atom's shortest bond.", "A label such as Cu1 counts that element's sites, in the structure's order.", "The values with spin–orbit coupling rest on a further run, with no atom moved and the spins started along c. All the others leave it out.", "In our tests on five chlorides and bromides, the gap in r²SCAN with a U was up to 1.5 eV too narrow. We have tested no fluoride, whose gap may be several eV too narrow.", "Where Cu is beyond divalent, the gap and the moments can be false: r²SCAN with a U gave both to LaCuO₃, whose films are paramagnetic metals (Wang et al., arXiv:2504.07369, 2025).", "With a U, an order of the d orbitals can distort a crystal far more than it really does."], "caution": "Some of these results are doubtful; see the notes after them.", "structure": {"cell": {"a": 4.016, "b": 4.202, "c": 12.239}, "sites": [["Tl", "1a", 0, 0, 0], ["Tl", "1a", 0, 0, 0.3197], ["Tl", "1a", 0, 0, 0.6562], ["Cu", "1d", 0.5, 0.5, 0.1614], ["Cu", "1d", 0.5, 0.5, 0.8259], ["Mg", "1d", 0.5, 0.5, 0.4889], ["F", "1b", 0, 0.5, 0.1607], ["F", "1b", 0, 0.5, 0.4887], ["F", "1b", 0, 0.5, 0.8266], ["F", "1c", 0.5, 0, 0.1603], ["F", "1c", 0.5, 0, 0.4895], ["F", "1c", 0.5, 0, 0.8269], ["F", "1d", 0.5, 0.5, 0.0023], ["F", "1d", 0.5, 0.5, 0.3216], ["F", "1d", 0.5, 0.5, 0.6533]], "relaxed_in": "r²SCAN+U (U = 3 eV on Cu)", "starting_structure": "a calculated one, made by putting other elements into a structure from the Materials Project or the Crystallography Open Database and relaxing it with the learned potential PET-OMat"}, "values": {"magnetic_order": "antiferromagnetic", "kind_of_order_is_decided_in_this_method": true, "net_moment_μB_per_formula_unit": 0.0, "site_moments_μB": {"Cu1": [0.82, -0.82], "Cu2": [0.83, -0.83], "F7": [0.05, -0.05], "F8": [0.04, -0.04]}, "with_spin_orbit": {"sizes_of_spin_moments_μB": {"Cu": 0.82}}, "without_it_on_the_same_k_points": {"sizes_of_spin_moments_μB": {"Cu": 0.82}}, "list_of_orders": [{"order": "the ground state's order (spins opposed in all of the Cu–Cu pairs at 4.08 Å, none at 4.19 Å and all at 8.21 Å)", "energy_meV_per_magnetic_atom": -13.9}, {"order": "spins opposed in all of the Cu–Cu pairs at 4.08 Å, none at 4.19 Å and none at 8.21 Å", "energy_meV_per_magnetic_atom": -13.9}, {"order": "spins opposed in all of the Cu–Cu pairs at 4.08 Å, all at 4.19 Å and none at 8.21 Å", "energy_meV_per_magnetic_atom": -11.2}, {"order": "spins opposed in all of the Cu–Cu pairs at 4.08 Å, all at 4.19 Å and all at 8.21 Å", "energy_meV_per_magnetic_atom": -11.2}, {"order": "parallel spins", "energy_meV_per_magnetic_atom": 0}]}, "ground_state": {"method": "r²SCAN+U", "program": "dft", "energy_above_hull_meV_per_atom": 33}, "notes_on_the_results": {"notes": ["By their coarse meshes of k-points, the list's energies can be several meV off.", "The crystal's relaxation began in space group P4/mmm with 15 atoms in the primitive cell, and didn't keep that symmetry.", "Spins are opposed in all of the Cu1–Cu1 pairs at 4.02 Å and in all of the Cu2–Cu2 pairs at 4.02 Å. The spins form (111) layers 0.9 to 1.9 Å apart, two up and two down. The pairs that F bridges at over 140° are Cu–F–Cu at 4.02 Å (179 to 180°) and 4.20 Å (179°), all opposed; and Cu–F–Cu at 4.11 Å (180°), all parallel.", "This is the lowest state found from 13 collinear starts. The list's distances and energies, per Cu, are from rougher runs with fewer k-points, on the structure relaxed from parallel spins. With the two compared states relaxed and with the full k-points, this state lies 21 meV per Cu below parallel spins. The list leaves out further states, from −6.1 up. In the list, the state at 0 is a metal.", "The electrons with a U may settle in several states, and this is the lowest that a search found in this cell. The orbitals with a U have less symmetry than the starting structure, and the atoms were free to follow. A run that starts from free atoms' orbitals, with high parallel spins, ends instead in another insulating state. That lies 3 meV per atom above the lowest state that a search of the orbitals finds, with both on a starting guess that a learned potential had relaxed and DFT hadn't."]}}